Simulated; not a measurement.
{"formula": "NH4F", "space_group": "P6_3mc", "property": "band gap", "method": {"name": "HSE06, without phonons or spin–orbit coupling, but for the values that name the coupling", "program": "dft", "known_error": "In our tests on crystals of molecules or rare-gas atoms, HSE06's gap was 2 to 4.6 eV narrower than our G₀W₀'s and 3.8 narrower than one measured band gap, though 0.3 above one edge of absorption."}, "notes": ["The remaining notes are on the crystal's structure and ground state.", "A real form can lie above another if it is made at high pressure or temperature. DFT can also misrank two forms, as r²SCAN puts rutile above anatase, and hcp Co above bcc."], "caution": "The crystal's structure or ground state is in some doubt; see the notes after the results.", "structure": {"cell": {"a": 4.42, "c": 7.123}, "sites": [["N", "2b", "1/3", "2/3", 0], ["H", "2b", "1/3", "2/3", 0.1462], ["H", "6c", 0.4617, 0.5383, 0.9517], ["F", "2b", "1/3", "2/3", 0.3781]], "relaxed_in": "r²SCAN+rVV10", "starting_structure": "a measured one, of the deuterated compound, from the Crystallography Open Database"}, "values": {"band_gap_eV": 7.84, "gap_type": "indirect", "valence_top_at": "K", "conduction_bottom_at": "Γ", "least_direct_gap_eV": 8.12, "least_direct_gap_at": "Γ", "band_gap_with_spin_orbit_eV": 7.83}, "ground_state": {"method": "r²SCAN+rVV10", "program": "dft", "energy_above_hull_meV_per_atom": 11, "band_gap_eV": 6.45, "magnetic_order": "none"}, "notes_on_the_results": {"notes": ["The gap with spin–orbit coupling is HSE06's, less the 0.01 eV that the coupling takes from the gap in r²SCAN on this structure.", "The remaining notes are on the crystal's structure and ground state.", "The crystal lies 11 meV per atom above another structure of this formula, one from our own calculations in space group P-43m."]}, "run_times": {"this_property": ["HSE06 single point with band energies (12 atoms, 75 k-points, bands at 5 k-points): 14 s on 16 vCPUs (Intel Xeon).", "r²SCAN single point, 2 runs (12 atoms): 8 s (100 k-points) and 13 s (486 k-points) on 4 vCPUs (Intel Xeon).", "r²SCAN single point with band energies, 2 runs (12 atoms, 100 k-points): 9 s (bands at 12 k-points) and 14 s (bands at 65 k-points) on 4 vCPUs (Intel Xeon).", "r²SCAN+SOC single point with band energies (12 atoms, 100 k-points, with a search for the band edges over many further k-points): 13 s on 16 vCPUs (Intel Xeon).", "Together these used 10 vCPU-minutes.", "Of these, the runs added for a study of the band edges with spin–orbit coupling (methods run: r²SCAN, r²SCAN+SOC) used 6.4 vCPU-minutes.", "A calculation may also rest on runs that weren't added for it."]}}